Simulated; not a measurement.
{"formula": "LiPtI4", "space_group": "P2_1/c", "property": "magnetic ground state among collinear orders", "method": {"name": "r²SCAN+rVV10", "program": "dft", "known_error": "On insulators without a U in our tests, it told rightly whether a magnet has a net moment or is an antiferromagnet in 124 of 135, missed measured ordered moments by 0.4 μB on average, and gave an order to 9 of 22 that really have none. Its competing phases and elements may have used any of our builds. Put on one zero, their energies agreed within 0.13 meV per atom in nine of ten, but about one magnetic run in fifty ended in another state."}, "notes": ["The moments are spins alone, and a site's is that within a sphere whose radius is about 0.4 of its atom's shortest bond.", "A label such as I2 counts that element's sites, in the structure's order.", "The values with spin–orbit coupling rest on a further run, with no atom moved and the spins started along c. All the others leave it out.", "Without a U, the gap in r²SCAN+rVV10 of a compound with moments on an open d shell can be several times too narrow.", "The magnetic orders were compared without spin–orbit coupling, which is strong on Pt, and can change which is lowest."], "caution": "Some of these results are doubtful; see the notes after them.", "structure": {"cell": {"a": 7.02, "b": 4.122, "c": 13.221, "beta": 101.76}, "sites": [["Li", "2a", 0, 0, 0], ["Pt", "2d", 0.5, 0, 0.5], ["I", "4e", 0.1459, 0.0013, 0.3772], ["I", "4e", 0.3879, 0.0497, 0.1206]], "relaxed_in": "r²SCAN+rVV10", "starting_structure": "a calculated one from the Alexandria database"}, "values": {"magnetic_order": "antiferromagnetic", "kind_of_order_is_decided_in_this_method": true, "net_moment_μB_per_formula_unit": 0.0, "site_moments_μB": {"Pt": [0.4, -0.4], "I2": [0.13, -0.13]}, "with_spin_orbit": {"sizes_of_spin_moments_μB": {"Pt": 0.39}}, "without_it_on_the_same_k_points": {"sizes_of_spin_moments_μB": {"Pt": 0.4}}, "list_of_orders": [{"order": "the ground state's order (spins opposed in half of the Pt–Pt pairs at 4.13 Å, 1/4 at 6.91 Å and half at 7.02 Å)", "energy_meV_per_magnetic_atom": -15.8}, {"order": "spins opposed in none of the Pt–Pt pairs at 4.13 Å, none at 6.91 Å and all at 7.02 Å", "energy_meV_per_magnetic_atom": -2.9}, {"order": "spins opposed in none of the Pt–Pt pairs at 4.13 Å, half at 6.91 Å and all at 7.02 Å", "energy_meV_per_magnetic_atom": -2.5}, {"order": "spins opposed in none of the Pt–Pt pairs at 4.13 Å, all at 6.91 Å and all at 7.02 Å", "energy_meV_per_magnetic_atom": -2.4}, {"order": "parallel spins", "energy_meV_per_magnetic_atom": 0}, {"order": "spins opposed in all of the Pt–Pt pairs at 4.13 Å, half at 6.91 Å and none at 7.02 Å", "energy_meV_per_magnetic_atom": 7.4}]}, "ground_state": {"method": "r²SCAN+rVV10", "program": "dft", "energy_above_hull_meV_per_atom": 53}, "notes_on_the_results": {"notes": ["By their coarse meshes of k-points, the list's energies can be several meV off.", "Spins are opposed in half of the Pt–Pt pairs at 4.12 Å. The spins form (111) layers 3.3 Å apart, two up and two down.", "This is the lowest state found from ten collinear starts. The list's distances and energies, per Pt, are from rougher runs with fewer k-points, on the structure relaxed from parallel spins. With the two compared states relaxed and with the full k-points, this state lies 16.2 meV per Pt below parallel spins. The list leaves out further states, from 0.0 up.", "In its magnetic order, a distortion shifts atoms by up to 0.01 Å, which is averaged out in the structure that is given.", "The ground state's band edges weren't searched for again with spin–orbit coupling, so its gap with that may be too wide."]}}